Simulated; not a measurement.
{"material": "monolayer GeS on Bi(01-12)", "family": "contacts to monolayer semiconductors", "design": {"channel": "GeS", "contact": "Bi", "face": "(01-12)"}, "system": "monolayer GeS on Bi(01-12)", "channel": "GeS", "contact": "Bi", "contact_structure": "arsenic type", "contact_face": "(01-12)", "method": "One unstrained sheet on a slab of the contact, relaxed in r²SCAN+rVV10 by our DFT code, with 0.1 eV of Gaussian smearing, from a structure that the learned potential PET-MAD had chosen and relaxed. The free sheet's HSE06 band edges, with spin–orbit shifts from r²SCAN in VASP, are placed by the electrostatic potential at the sheet's innermost atoms. The values are the cells' weighted mean.", "check_against_measurements": {"summary": "Against published spectra of 18 monolayers on clean conductors (such as those of Bruix et al.), hole barriers were 0.20 eV off (root mean square, and 0.64 at worst), and the change from one channel to another 0.13 eV off, while three monolayer transistors' electron barriers (Xing et al. and Liu et al.) were 0.16 to 0.63 eV under the calculated ones. The change from one contact to another is much less sure: in those spectra it was 0.23 eV off, no better than predicting no change (0.20), and in devices, mostly of thicker flakes that were calculated as one sheet, it was 0.34 eV off against 0.42, a gain that rests on one laboratory's series, with only 5 of 14 large calculated changes measured at half their size or more. One more measured contact gave no result, as its relaxation didn't settle. A later comparison, with one spectrum each of MoSSe, WSSe, PtTe₂, phosphorene, arsenene and PbI₂ (such as that of Sakano et al.), was worse: their hole barriers were 0.38 eV off (0.73 for phosphorene), and a change of channel 0.41 eV, against 0.73 for predicting none. Beyond those, only the dichalcogenides of Mo and W, PtSe₂, InSe and GaSe were compared. The other properties, the metallic compounds and most of the other contacts weren't.", "properties": {"electron barrier": {"bar": "missed, with an error of 0.23 eV in a change of contact in spectra, against 0.20 for predicting no change, though it met the bar in devices and, over all the spectra, for a change of channel", "least_change_taken_as_resolved": "0.45 eV"}, "hole barrier": {"bar": "missed, with an error of 0.23 eV in a change of contact in spectra, against 0.20 for predicting no change, though it met the bar in devices and, over all the spectra, for a change of channel", "least_change_taken_as_resolved": "0.45 eV"}}, "failed": {"a barrier's change between two contacts, against spectra": "an error in a change of 0.23 eV, against a bar of 0.40 and 0.20 for predicting no change, though it beat that against devices"}}, "limits": "This is an ideal, clean and static contact to an undoped sheet, unlike a metal that is evaporated straight onto one. The free sheet's edges are moved rigidly, which leaves out the contact's screening of the gap and the mixing of their states. Barriers read from transistors can be far lower. Only pure Fe, Co and Ni have spin, and no charge density wave is looked for, though a contact's free top layer can relax into one. The sheet can shift one thin slab's work function by up to about 0.3 eV.", "definitions": "The electron barrier is the sheet's conduction edge less the Fermi level, and the hole barrier the Fermi level less its valence edge. The spacing is between the two facing planes of atoms. The work of separation parts the two without letting either relax.", "free_sheet": {"structure": "puckered", "lattice_A": [3.532, 4.607], "ionisation_energy_eV": 5.555, "electron_affinity_eV": 3.155}, "values": {"electron_barrier_eV": 1.104, "hole_barrier_eV": 1.296, "work_function_of_slab_underside_eV": 4.143, "vacuum_level_change_on_adding_sheet_eV": 0.194, "rigid_work_of_separation_J_per_m2": 0.402, "spacing_between_outer_planes_A": 3.172}, "cells": [{"contact_thickness": "6 planes", "contact_strains": [0.0193, -0.0162], "area_A2": 65.09, "weight": 0.5, "values": {"electron_barrier_eV": 1.03, "hole_barrier_eV": 1.37, "work_function_of_slab_underside_eV": 4.22, "vacuum_level_change_on_adding_sheet_eV": 0.049, "rigid_work_of_separation_J_per_m2": 0.402, "spacing_between_outer_planes_A": 3.203}, "largest_force_eV_per_A": 0.024, "structure_from_learned_potential": {"cell_A": [[0.0, 4.607, 0.0], [-14.13, 0.0, 0.0], [0.0, 0.0, 26.379]], "symbols": ["Ge", "Ge", "S", "S", "Ge", "Ge", "S", "S", "Ge", "Ge", "S", "S", "Ge", "Ge", "S", "S", "Bi", "Bi", "Bi", "Bi", "Bi", "Bi", "Bi", "Bi", "Bi", "Bi", "Bi", "Bi", "Bi", "Bi", "Bi", "Bi", "Bi", "Bi"], "positions_A": [[-24.364, 4.15, 16.717], [-22.634, 6.501, 19.379], [-24.414, 4.908, 19.032], [-22.626, 7.158, 17.05], [-20.851, 4.184, 16.733], [-19.098, 6.506, 19.374], [-20.869, 4.895, 19.057], [-19.104, 7.168, 17.045], [-17.35, 4.179, 16.72], [-15.567, 6.509, 19.343], [-17.322, 4.897, 19.045], [-15.569, 7.152, 16.999], [-13.822, 4.14, 16.71], [-12.039, 6.517, 19.316], [-13.792, 4.912, 19.018], [-12.029, 7.158, 16.957], [-9.665, 0.007, 13.57], [-4.928, 0.014, 13.57], [-0.206, 0.016, 13.632], [-2.954, 2.31, 13.386], [-12.352, 2.312, 13.405], [-7.669, 2.308, 13.421], [-7.321, 2.303, 10.238], [-2.611, 2.303, 10.238], [-12.031, 2.303, 10.238], [-0.581, 0.0, 10.341], [-10.001, 0.0, 10.341], [-5.291, 0.0, 10.341], [-5.223, 0.0, 7.201], [-0.513, 0.0, 7.201], [-9.933, 0.0, 7.201], [-12.612, 2.303, 7.0], [-7.902, 2.303, 7.0], [-3.192, 2.303, 7.0]]}, "structure_after_dft": {"cell_A": [[0.0, 4.607, 0.0], [-14.13, 0.0, 0.0], [0.0, 0.0, 26.379]], "symbols": ["Ge", "Ge", "S", "S", "Ge", "Ge", "S", "S", "Ge", "Ge", "S", "S", "Ge", "Ge", "S", "S", "Bi", "Bi", "Bi", "Bi", "Bi", "Bi", "Bi", "Bi", "Bi", "Bi", "Bi", "Bi", "Bi", "Bi", "Bi", "Bi", "Bi", "Bi"], "positions_A": [[-24.393, 4.166, 16.729], [-22.628, 6.482, 19.332], [-24.396, 4.88, 19.053], [-22.638, 7.159, 17.006], [-20.87, 4.184, 16.68], [-19.096, 6.5, 19.296], [-20.86, 4.886, 19.011], [-19.1, 7.173, 16.969], [-17.327, 4.184, 16.681], [-15.571, 6.491, 19.302], [-17.331, 4.885, 19.019], [-15.557, 7.144, 16.964], [-13.811, 4.161, 16.727], [-12.04, 6.489, 19.309], [-13.792, 4.881, 19.061], [-12.031, 7.142, 16.956], [-9.714, 0.035, 13.494], [-4.997, 0.018, 13.482], [-0.277, 0.03, 13.529], [-3.038, 2.297, 13.432], [-12.438, 2.296, 13.449], [-7.746, 2.304, 13.465], [-7.321, 2.303, 10.302], [-2.611, 2.303, 10.302], [-12.031, 2.303, 10.302], [-0.581, 0.0, 10.303], [-10.001, 0.0, 10.303], [-5.291, 0.0, 10.303], [-5.223, 0.0, 7.183], [-0.513, 0.0, 7.183], [-9.933, 0.0, 7.183], [-12.612, 2.303, 7.165], [-7.902, 2.303, 7.165], [-3.192, 2.303, 7.165]]}}, {"contact_thickness": "8 planes", "contact_strains": [0.0193, -0.0162], "area_A2": 65.09, "weight": 0.5, "values": {"electron_barrier_eV": 1.177, "hole_barrier_eV": 1.222, "work_function_of_slab_underside_eV": 4.065, "vacuum_level_change_on_adding_sheet_eV": 0.34, "rigid_work_of_separation_J_per_m2": 0.401, "spacing_between_outer_planes_A": 3.142}, "largest_force_eV_per_A": 0.009, "structure_from_learned_potential": {"cell_A": [[0.0, 4.607, 0.0], [-14.13, 0.0, 0.0], [0.0, 0.0, 29.542]], "symbols": ["Ge", "Ge", "S", "S", "Ge", "Ge", "S", "S", "Ge", "Ge", "S", "S", "Ge", "Ge", "S", "S", "Bi", "Bi", "Bi", "Bi", "Bi", "Bi", "Bi", "Bi", "Bi", "Bi", "Bi", "Bi", "Bi", "Bi", "Bi", "Bi", "Bi", "Bi", "Bi", "Bi", "Bi", "Bi", "Bi", "Bi"], "positions_A": [[-24.442, 4.252, 19.932], [-22.664, 6.566, 22.525], [-24.446, 4.961, 22.245], [-22.691, 7.233, 20.193], [-20.913, 4.246, 19.872], [-19.151, 6.569, 22.487], [-20.91, 4.949, 22.184], [-19.15, 7.235, 20.153], [-17.377, 4.246, 19.875], [-15.633, 6.575, 22.516], [-17.382, 4.953, 22.183], [-15.603, 7.236, 20.181], [-13.85, 4.253, 19.933], [-12.083, 6.574, 22.542], [-13.85, 4.966, 22.241], [-12.083, 7.238, 20.201], [-9.67, 0.004, 16.647], [-4.942, 0.01, 16.634], [-0.239, 0.007, 16.662], [-2.917, 2.301, 16.583], [-12.332, 2.299, 16.592], [-7.633, 2.299, 16.599], [-7.321, 2.303, 13.563], [-2.611, 2.303, 13.563], [-12.031, 2.303, 13.563], [-0.581, 0.0, 13.589], [-10.001, 0.0, 13.589], [-5.291, 0.0, 13.589], [-5.223, 0.0, 10.061], [-0.513, 0.0, 10.061], [-9.933, 0.0, 10.061], [-12.612, 2.303, 10.024], [-7.902, 2.303, 10.024], [-3.192, 2.303, 10.024], [-3.124, 2.303, 7.0], [-12.544, 2.303, 7.0], [-7.834, 2.303, 7.0], [-10.514, 0.0, 7.021], [-5.804, 0.0, 7.021], [-1.094, 0.0, 7.021]]}, "structure_after_dft": {"cell_A": [[0.0, 4.607, 0.0], [-14.13, 0.0, 0.0], [0.0, 0.0, 29.542]], "symbols": ["Ge", "Ge", "S", "S", "Ge", "Ge", "S", "S", "Ge", "Ge", "S", "S", "Ge", "Ge", "S", "S", "Bi", "Bi", "Bi", "Bi", "Bi", "Bi", "Bi", "Bi", "Bi", "Bi", "Bi", "Bi", "Bi", "Bi", "Bi", "Bi", "Bi", "Bi", "Bi", "Bi", "Bi", "Bi", "Bi", "Bi"], "positions_A": [[-24.482, 4.269, 19.988], [-22.661, 6.567, 22.504], [-24.439, 4.957, 22.33], [-22.719, 7.243, 20.172], [-20.953, 4.258, 19.835], [-19.149, 6.577, 22.419], [-20.906, 4.958, 22.156], [-19.153, 7.261, 20.09], [-17.354, 4.256, 19.831], [-15.639, 6.573, 22.475], [-17.39, 4.959, 22.152], [-15.582, 7.232, 20.134], [-13.819, 4.257, 19.975], [-12.091, 6.564, 22.552], [-13.86, 4.958, 22.32], [-12.082, 7.21, 20.199], [-9.658, 0.004, 16.761], [-4.944, 0.02, 16.76], [-0.25, 0.012, 16.774], [-2.944, 2.311, 16.44], [-12.368, 2.304, 16.462], [-7.653, 2.3, 16.451], [-7.321, 2.303, 13.422], [-2.611, 2.303, 13.422], [-12.031, 2.303, 13.422], [-0.581, 0.0, 13.702], [-10.001, 0.0, 13.702], [-5.291, 0.0, 13.702], [-5.223, 0.0, 10.257], [-0.513, 0.0, 10.257], [-9.933, 0.0, 10.257], [-12.612, 2.303, 9.903], [-7.902, 2.303, 9.903], [-3.192, 2.303, 9.903], [-3.124, 2.303, 6.874], [-12.544, 2.303, 6.874], [-7.834, 2.303, 6.874], [-10.514, 0.0, 7.228], [-5.804, 0.0, 7.228], [-1.094, 0.0, 7.228]]}}], "run_times": ["starting structure from the learned potential PET-MAD, 2 runs (34 to 40 atoms): 31 to 33 s each on 16 vCPUs (AMD EPYC).", "r²SCAN+rVV10 relaxation in our DFT code, 2 runs (34 to 40 atoms): 172 to 372 s each on 16 vCPUs (AMD EPYC).", "r²SCAN+rVV10 single point in our DFT code, 2 runs (34 to 40 atoms): 77 to 111 s each on 16 vCPUs (AMD EPYC, Intel Xeon).", "r²SCAN+rVV10 single points on the whole and its two parts in our DFT code, 2 runs (34 to 40 atoms): 158 to 163 s each on 16 vCPUs (AMD EPYC)."]}